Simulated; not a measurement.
{"formula": "AuRhCl4", "space_group": "C2/c", "property": "one free layer's structure and bands, and the energy to peel it off the crystal", "method": {"name": "r²SCAN+rVV10, with HSE06 for the gap that is marked so", "program": "dft", "known_error": "In our tests its exfoliation energies lay within the wide scatter of measurements for three crystals and 35% under the one measurement for a fourth, the gaps of 11 monolayers were on average a fifth narrower than tunnelling spectra give on a substrate (which itself narrows them), and the ionisation energies of three dichalcogenides were within 0.15 eV of the usual values on a substrate, so that with the narrow gaps their affinities came out 0.4 to 0.6 eV too large, while wide-gap BN's ionisation energy was 1.5 eV too small. Those tests were all without HSE06."}, "notes": ["Here k is in the reciprocal vectors of the layer's cell.", "The layer's other figures leave out spin–orbit coupling.", "The shortest contact between the crystal's layers is Cl–Cl.", "The layer was relaxed with about 14 Å of vacuum between its images, keeping its symmetry, and wasn't tested for distortions or unstable vibrations. Its cell is converged to about 0.3% by its stress, with any steps made between relaxations in fixed cells.", "The space group and the ground state are the bulk crystal's, as are the sizes of the errors in the later notes, though their warnings about the method hold for the layer too.", "The remaining notes are on the crystal's structure and ground state.", "In our tests on compounds of Rh, Ir, Pd, Pt or Au with oxygen or a halogen, the gap in r²SCAN+rVV10 was typically 30 to 50% narrower than HSE06's, which may itself be too wide."], "caution": "Some of these results are doubtful; see the notes after them.", "structure": {"free_layer": {"layer_group_in_its_standard_setting": "p112/a", "cell": {"a": 5.989, "b": 6.593, "gamma": 91.41}, "columns": ["element", "x", "y", "height_Å"], "atoms": [["Au", 0.25, 0.0, -2.511], ["Au", 0.75, 0.0, 2.511], ["Rh", 0.25, 0.5, -0.865], ["Rh", 0.75, 0.5, 0.865], ["Cl", 0.0784, 0.3027, -2.556], ["Cl", 0.4216, 0.6973, -2.556], ["Cl", 0.5685, 0.2999, -0.779], ["Cl", 0.9315, 0.7001, -0.779], ["Cl", 0.0685, 0.2999, 0.779], ["Cl", 0.4315, 0.7001, 0.779], ["Cl", 0.5784, 0.3027, 2.556], ["Cl", 0.9216, 0.6973, 2.556]], "relaxed_in": "r²SCAN+rVV10"}, "bulk_crystal": {"cell": {"a": 6.615, "b": 16.237, "c": 5.986, "beta": 89.98}, "sites": [["Au", "4e", 0, 0.1559, 0.25], ["Rh", "4e", 0, 0.5526, 0.25], ["Cl", "8f", 0.2006, 0.4517, 0.0728], ["Cl", "8f", 0.1927, 0.3434, 0.5821]], "relaxed_in": "r²SCAN+rVV10", "starting_structure": "a calculated one from the Alexandria database"}}, "values": {"exfoliation_energy_meV_per_Å2": 10.6, "exfoliation_energy_meV_per_atom": 35, "exfoliation_energy_from_a_better_stacking_meV_per_Å2": 21.3, "layer_band_gap_eV": 2.06, "layer_gap_is_direct": null, "layer_least_direct_gap_eV": 2.1, "layer_least_direct_gap_at": "a point near k = (0.33, 0.13)", "layer_band_gap_hse06_eV": 3.33, "layer_band_gap_with_spin_orbit_eV": 2.01, "layer_ionisation_energy_eV": 6.84, "layer_electron_affinity_eV": 4.78, "layer_magnetic_order": "none", "layer_thickness_between_outermost_nuclei_Å": 5.11, "layer_strain_when_freed_percent": {"least": -1.4, "greatest": 1.1}, "layer_spacing_in_the_crystal_Å": 8.12, "shortest_contact_between_layers_Å": 3.28}, "ground_state": {"method": "r²SCAN+rVV10", "program": "dft", "energy_above_hull_meV_per_atom": 70, "magnetic_order": "none"}, "notes_on_the_results": {"notes": ["By an estimate from runs of rigid layers, the crystal would gain 10.7 meV/Å² by sliding its layers to another stacking.", "The layer's gap comes out indirect, with its valence top at a point near k = (0.38, 0.1) and its conduction bottom at a point near k = (0.38, 0.43), but by under 0.1 eV, too little for the method to settle.", "In HSE06, by the DFT code, at the same positions and without spin–orbit coupling, the layer's gap is 3.33 eV, direct or nearly so. The crystal's gap in HSE06 is 3.14 eV.", "In the DFT code's r²SCAN+rVV10, the layer's gap is 2.01 eV with spin–orbit coupling and 2.06 eV without."]}, "run_times": {"this_property": ["r²SCAN+rVV10 single point, 10 runs (12 atoms): from 17 s (12 k-points, cell with vacuum) to 24 s (4×4×4 k-mesh) on 4 vCPUs (Intel Xeon), summing to 3.3 min.", "r²SCAN+rVV10 single point, 35 runs (12 atoms, 4×4×4 k-mesh): 5 to 18 s each on 16 vCPUs, summing to 5.5 min.", "r²SCAN+rVV10 relaxation in a fixed cell, 5 runs (12 atoms, 16 k-points, cell with vacuum): from 11 s (4 steps) to 16 s (5 steps) on 16 vCPUs (Intel Xeon), summing to 67 s.", "r²SCAN+rVV10 single point with band energies, 4 runs (12 atoms, cell with vacuum): from 7 s (16 k-points, bands at 35 k-points) to 18 s (16 k-points, bands at 45 k-points) on 16 vCPUs, summing to 57 s.", "HSE06 single point with band energies (12 atoms, 12 k-points, bands at 3 k-points, cell with vacuum): 29 s on 32 vCPUs (Intel Xeon).", "HSE06 single point with band energies (12 atoms, 32 k-points, bands at 6 k-points): 40 s on 16 vCPUs (Intel Xeon).", "r²SCAN+rVV10+SOC single point with band energies (12 atoms, 12 k-points, bands at 17 k-points, cell with vacuum): 24 s on 16 vCPUs (Intel Xeon).", "Together these used 2.8 vCPU-hours."]}}